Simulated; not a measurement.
{"formula": "Y3Sc3Ni", "space_group": "C2/m", "property": "magnetic ground state among collinear orders", "method": {"name": "r²SCAN", "program": "dft", "known_error": "On metals with no moment on V to Ni or in an f shell in our tests, it told rightly whether a magnet has a net moment or is an antiferromagnet in 4 of 7, gave moments to 7 of 18 that have no magnetic order, and made weak magnets' moments several times too large. Its competing phases and elements may have used any of our builds. Put on one zero, their energies agreed within 0.13 meV per atom in nine of ten, but about one magnetic run in fifty ended in another state."}, "notes": ["The moments are spins alone, and a site's is that within a sphere whose radius is about 0.4 of its atom's shortest bond.", "A label such as Y2 counts that element's sites, in the structure's order.", "r²SCAN can give a metal moments that are too large, or that the real one lacks, and can choose the wrong order."], "caution": "Some of these results are doubtful; see the notes after them.", "values": {"magnetic_order": "antiferromagnetic", "kind_of_order_is_decided_in_this_method": true, "net_moment_μB_per_formula_unit": 0.0, "site_moments_μB": {"Y2": [0.09, -0.09], "Y3": [0.12, -0.12], "Sc1": [0.12, -0.12], "Sc2": [0.63, -0.63], "Sc3": [0.17, -0.17], "Ni": [0.06, -0.06]}, "list_of_orders": [{"order": "spins opposed in none of the Sc2–Sc2 pairs at 3.40 Å, none at 3.43 Å and all of the Sc1–Sc2 pairs at 4.93 Å (0.1 μB on Y)", "energy_meV_per_magnetic_atom": -0.2}, {"order": "parallel spins on Sc2 (0.1 μB on Y)", "energy_meV_per_magnetic_atom": 0}, {"order": "the ground state's order (spins opposed in all of the Sc2–Sc2 pairs at 3.40 Å and none at 3.43 Å)", "energy_meV_per_magnetic_atom": 5.4}]}, "structure": {"cell": {"a": 11.031, "b": 5.023, "c": 13.709, "beta": 105.64}, "sites": [["Y", "4i", 0.0156, 0, 0.3743], ["Y", "4i", 0.3085, 0, 0.7127], ["Y", "4i", 0.35, 0, 0.0035], ["Sc", "4i", 0.0532, 0, 0.1255], ["Sc", "4i", 0.3344, 0, 0.4653], ["Sc", "4i", 0.3663, 0, 0.2354], ["Ni", "4i", 0.1503, 0, 0.8312]], "relaxed_in": "r²SCAN", "starting_structure": "a calculated one from the Open Quantum Materials Database"}, "ground_state": {"method": "r²SCAN", "program": "dft", "energy_above_hull_meV_per_atom": 116}, "notes_on_the_results": {"notes": ["By their coarse meshes of k-points, the list's energies can be several meV off.", "The crystal's relaxation moved far from the starting structure.", "Spins are parallel out to 3.41 Å, and opposed in all of the Sc2–Sc2 pairs at 3.52 Å and in none at 5.02 Å. That leaves out the Sc atoms with smaller moments.", "This is the lowest state found from 16 collinear starts. The list's distances and energies, per magnetic atom, are from rougher runs with fewer k-points, on the structure relaxed from parallel spins. With the two compared states relaxed and with the full k-points, this state lies 4.0 meV per magnetic atom below the state whose large Sc spins are parallel. The order that is lowest in the list ends 4.1 meV per magnetic atom above this one. The list leaves out further states, from +11.9 up. The atoms that count as magnetic here are 1/3 of the Sc."]}}